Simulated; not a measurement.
{"formula": "Y2PaMoO8", "space_group": "Cmmm", "property": "electric field gradients and quadrupole couplings", "method": {"name": "r²SCAN", "program": "dft", "known_error": "In our tests on 74 crystals, none a known magnet or with a U, 83 quadrupole couplings lay typically 10% from the measured ones, but small ones can be far off, and in four salts with nearly degenerate d orbitals Fe's Mössbauer splittings were mostly 1.6 to 3 times too large."}, "notes": ["The gradients are for atoms at rest. Vzz is the tensor's principal value of largest size. A coupling is the size of eQVzz/h, for the isotope's tabulated quadrupole moment Q (Stone, IAEA, INDC(NDS)-0833, 2021). A site's number counts its element's sites in the structure's order.", "Spin–orbit coupling is left out, which can move the gradients at and beside Pa. In our tests it moved some heavy elements' by next to nothing, and Bi's in Bi₂Se₃ by over half.", "The gradients are those of the magnetic state, whose order, uneven filling of the orbitals or slight distortion can give a site a gradient or an asymmetry that the structure's symmetry forbids. Where it makes a site's atoms differ, the largest is given. An NQR line leaves out the hyperfine field of that order, which would split it.", "The remaining notes are on the crystal's structure and ground state.", "Few compounds of Pa have been made, so a missing competing phase is likelier than usual.", "r²SCAN can choose the wrong magnetic order, or give one to a crystal that really has none."], "caution": "The crystal's structure or ground state is in some doubt; see the notes after the results.", "values": {"sites": {"Y": {"Vzz_1e21_V_per_m2": 3.7, "asymmetry": 0.16}, "Pa": {"Vzz_1e21_V_per_m2": null}, "Mo": {"Vzz_1e21_V_per_m2": -4.5, "asymmetry": 0.54, "isotope": "95Mo", "quadrupole_coupling_size_MHz": 2.4, "highest_NQR_line_MHz": 0.684}, "O1": {"Vzz_1e21_V_per_m2": 0.92, "asymmetry": 0.55, "Vzz_axis": "along b", "isotope": "17O", "quadrupole_coupling_size_MHz": 0.57, "highest_NQR_line_MHz": 0.162}, "O2": {"Vzz_1e21_V_per_m2": -0.6, "asymmetry": 0.21, "Vzz_axis": "along c", "isotope": "17O", "quadrupole_coupling_size_MHz": 0.371, "highest_NQR_line_MHz": 0.11}, "O3": {"Vzz_1e21_V_per_m2": 3.91, "asymmetry": 0.22, "Vzz_axis": "towards a neighbouring Mo", "isotope": "17O", "quadrupole_coupling_size_MHz": 2.42, "highest_NQR_line_MHz": 0.72}}}, "structure": {"cell": {"a": 6.964, "b": 7.124, "c": 6.795}, "sites": [["Y", "4k", 0, 0, 0.2565], ["Pa", "2b", 0.5, 0, 0], ["Mo", "2c", 0.5, 0, 0.5], ["O", "4g", 0.1975, 0, 0], ["O", "4h", 0.2293, 0, 0.5], ["O", "8n", 0, 0.3167, 0.2668]], "relaxed_in": "r²SCAN", "starting_structure": "a calculated one from the Alexandria database"}, "ground_state": {"method": "r²SCAN", "program": "dft", "energy_above_hull_meV_per_atom": 147, "magnetic_order": "antiferromagnetic"}, "notes_on_the_results": {"notes": ["In 10²¹ V/m², Vzz comes out as +79.9 (asymmetry 0.37) at Pa. That isn't given as a value, since the f shell may be partly filled, and this calculation can't be relied on for which of its orbitals are filled.", "By Löwdin's projections, O1's p orbital along the axis of Vzz holds 1.64 electrons, and the two across it 1.62 each on average; O2's p orbital along the axis of Vzz holds 1.65 electrons, and the two across it 1.63 each on average; O3's p orbital along the axis of Vzz holds 1.58 electrons, and the two across it 1.66 each on average. These counts move charge from anions to cations, so they compare only between sites with like neighbours, and to about 0.03 electron. In our tests an imbalance of under 0.2 electron followed the gradient poorly.", "The remaining notes are on the crystal's structure and ground state.", "Without a U, the gap in r²SCAN of a compound with moments on an open d shell can be several times too narrow."]}, "run_times": {"this_property": ["r²SCAN single point with electric field gradients (24 atoms, 108 k-points, spin-polarised): 48 s on 16 vCPUs (Intel Xeon).", "r²SCAN single point (24 atoms, 108 k-points, spin-polarised): 58 s on 16 vCPUs (Intel Xeon).", "Together these used 28 vCPU-minutes."]}}